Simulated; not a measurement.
{"formula": "RbMnP2Se7", "space_group": "P1", "property": "relaxed structure and formation energy", "method": {"name": "r²SCAN+rVV10", "program": "dft"}, "notes": ["A learned potential took the relaxation's first steps, and DFT finished it. No distortion of lower symmetry was looked for, except any that an order of spins or orbitals brings, so the crystal may be unstable against one.", "The hull is built from a list of measured and predicted phases of these elements, in the same method. Most of those were relaxed by a learned potential and then loosely by DFT, which in a few left the potential's cell as it was.", "In our tests the cohesive energies of 22 transition metals missed by 0.4 eV per atom on average, and a compound carries its elements' errors in proportion.", "A label such as P1 counts that element's sites, in the structure's order.", "Our list of phases has no other structure of this formula, so none was compared.", "r²SCAN+rVV10 can give a metal moments that are too large, or that the real one lacks, and can choose the wrong order."], "caution": "Some of these results are doubtful; see the notes after them.", "structure": {"cell": {"a": 6.409, "b": 6.849, "c": 6.876, "alpha": 96.76, "beta": 93.34, "gamma": 95.14}, "sites": [["Rb", "1a", 0, 0, 0], ["Mn", "1a", 0.6212, 0.3906, 0.6448], ["P", "1a", 0.5188, 0.5357, 0.1019], ["P", "1a", 0.6741, 0.9326, 0.5001], ["Se", "1a", 0.3219, 0.5229, 0.8231], ["Se", "1a", 0.3685, 0.3626, 0.3097], ["Se", "1a", 0.4507, 0.0523, 0.7], ["Se", "1a", 0.5049, 0.868, 0.191], ["Se", "1a", 0.8289, 0.4731, 0.0145], ["Se", "1a", 0.8557, 0.6916, 0.559], ["Se", "1a", 0.8999, 0.1935, 0.4986]], "relaxed_in": "r²SCAN+rVV10", "before_relaxation": {"source": "a calculated one from the Open Quantum Materials Database", "space_group": "C2", "cell": {"a": 9.222, "b": 10.126, "c": 6.867, "beta": 98.44}, "sites": [["Rb", "2a", 0, 0, 0], ["Mn", "2b", 0, 0.6028, 0.5], ["P", "4c", 0.1983, 0.2539, 0.5725], ["Se", "2b", 0, 0.1102, 0.5], ["Se", "4c", 0.1341, 0.4368, 0.7172], ["Se", "4c", 0.1419, 0.6345, 0.2265], ["Se", "4c", 0.175, 0.7606, 0.6796]]}}, "values": {"formation_energy_eV_per_atom": -0.492, "energy_above_hull_meV_per_atom": 34, "cohesive_energy_eV_per_atom": 3.25, "band_gap_eV": 0.0, "states_at_fermi_level_per_eV_per_atom": 0.12, "unenhanced_sommerfeld_coefficient_mJ_per_K2_per_mol_of_atoms": 0.28, "density_g_per_cm3": 4.21, "volume_Å3_per_atom": 27.07, "magnetic_order": "ferromagnetic", "kind_of_order_is_decided_in_this_method": true, "net_moment_μB_per_formula_unit": 4.0, "dimensions_of_bonding": 3, "is_polar": true, "nearest_neighbours_Å": {"P–Se": 2.17, "Mn–Se": 2.52, "Rb–Se": 3.5}, "neighbours": {"Rb": "11 Se at 3.50 to 4.12 Å [1 more Se at 4.31 Å]", "Mn": "6 Se at 2.52 to 2.77 Å [MnSe₆ octahedron, uneven bonds, angles 83 to 107°]", "P1 and P2": "4 Se at 2.17 to 2.30 Å", "Se1": "1 P at 2.22 Å, 1 Mn at 2.52 Å (P–Se–Mn 88°) and 1 Rb at 4.12 Å", "Se2 and Se6": "1 P at 2.17 to 2.18 Å, 1 Mn at 2.59 to 2.72 Å (P–Se–Mn 110 to 112°) and 1 Rb at 3.51 to 3.66 Å", "Se3, Se5 and Se7": "1 P at 2.17 to 2.20 Å, 1 Mn at 2.52 to 2.77 Å (P–Se–Mn 83 to 86°) and 2 Rb at 3.50 to 4.04 Å", "Se4": "2 P at 2.30 Å (105° apart) and 2 Rb at 3.59 and 3.65 Å"}, "shortest_distances_of_other_pairs_Å": {"Rb–P": 3.87}, "lowest_mixture_of_other_formulas": [{"formula": "MnPSe3", "space_group": "R-3", "share_of_atoms": 0.455, "formation_energy_eV_per_atom": -0.504, "structure_is_from": "the Materials Project"}, {"formula": "RbPSe3", "space_group": "P3_121", "share_of_atoms": 0.303, "formation_energy_eV_per_atom": -0.645, "structure_is_from": "the Materials Project"}, {"formula": "RbPSe6", "space_group": "Pca2_1", "share_of_atoms": 0.242, "formation_energy_eV_per_atom": -0.418, "structure_is_from": "the Materials Project"}], "energy_above_that_mixture_meV_per_atom": 34}, "notes_on_the_results": {"notes": ["The states at the Fermi level are averaged over about 0.1 eV. Its bands overlap so little that this average may be what gives it most of them, so they and the Sommerfeld coefficient are only rough.", "The crystal's relaxation began in space group C2 with 11 atoms in the primitive cell, and didn't keep that symmetry.", "Through its 6 Se, Mn shares edges with 2 P, and corners with 2 P. Through its 4 Se, each P shares an edge with 1 Mn, and corners with 1 Mn and 1 P (P–Se–P 105°). That count leaves out Rb.", "The formation energy is relative to bcc Rb, antiferromagnetic δ-Mn (lower in r²SCAN+rVV10 than its usual form), black P (measured enthalpies usually start from red P or else from white P, which lies higher) and trigonal Se.", "It has no gap, as the valence and conduction bands overlap, by at least 0.20 eV.", "Its bands, in r²SCAN+rVV10, touch or overlap only slightly, and that functional can close a real gap."], "on_the_method": {"known_error": "On compounds with a large volume per atom in our tests, it missed measured formation enthalpies by 0.06 eV per atom and volumes by 1.7% on average. Its competing phases and elements may have used any of our builds. Put on one zero, their energies agreed within 0.13 meV per atom in nine of ten, but about one magnetic run in fifty ended in another state."}}, "run_times": {"relaxation_and_ground_state": ["The learned potential PET-OMat, first guess at the structure, which DFT may not use (11 atoms): 9 s on 4 vCPUs (Intel Xeon).", "r²SCAN+rVV10 single point (11 atoms, 36 k-points, spin-polarised): 33 s on 4 vCPUs (Intel Xeon).", "r²SCAN+rVV10 single point, 34 runs (spin-polarised): from 9 s (11 atoms, 192 k-points, light settings) to 4.4 min (44 atoms, 48 k-points, light settings) on 16 vCPUs, summing to 31 min.", "r²SCAN+rVV10 relaxation, 6 runs (spin-polarised): from 24 s (22 atoms, 36 k-points, 8 steps) to 12 min (44 atoms, 32 k-points, 21 steps) on 16 vCPUs, summing to 26 min.", "r²SCAN+rVV10 single point with band energies, 4 runs (11 atoms, 320 k-points, spin-polarised): from 94 s (bands at 22 k-points) to 3.0 min (bands at 388 k-points) on 16 vCPUs (Intel Xeon), summing to 8.8 min.", "Together these used 18 vCPU-hours."]}}